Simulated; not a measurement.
{"formula": "CeGd2TaO7", "space_group": "Cmcm", "property": "effective masses", "method": {"name": "r²SCAN+U without spin–orbit coupling or phonons, as the bare bands' conductivity masses, averaged over each edge's carriers at 300 K", "program": "The DFT code and BoltzTraP2 26.3.1"}, "notes": ["A carrier's mass is the harmonic mean over directions.", "The distance to the next band is the least at one k-point, among the states within 0.1 eV of the edge.", "Spin–orbit coupling on its heavy atoms can change the masses markedly.", "The moments are held in their order, which a real crystal may have lost at 300 K. Another order, even of nearly the same energy, can halve or double a heavy mass.", "Values are capped at 50 mₑ. A heavier mass is only rough, and the interpolation's noise can make it far too light.", "These masses can depend strongly on the U, and with the same U two codes differed by a quarter in one of our tests. Real carriers in such a crystal may hop as small polarons, which are left out.", "The remaining notes are on the crystal's structure and ground state.", "In our tests on UO₂, CeO₂ and CeF₃, the gap in r²SCAN+U was about 1 to 3 eV too narrow (against the measured gaps in Chen and Kaltsoyannis, J. Phys. Chem. C 126, 11426, 2022; Lukens et al., Chemical Science, 2023; and Itoh et al., Journal of Luminescence, 2009).", "With spin–orbit coupling a gap in r²SCAN+U is usually too narrow, so it needn't be nearer the real one than the gap without.", "r²SCAN+U can choose the wrong magnetic order, or give one to a crystal that really has none."], "caution": "Some of these results are doubtful; see the notes after them.", "structure": {"cell": {"a": 7.586, "b": 10.665, "c": 7.619}, "sites": [["Ce", "4a", 0, 0, 0], ["Gd", "8g", 0.233, 0.2669, 0.25], ["Ta", "4b", 0, 0.5, 0], ["O", "4c", 0, 0.1407, 0.25], ["O", "4c", 0, 0.4397, 0.25], ["O", "4c", 0, 0.8662, 0.25], ["O", "16h", 0.1912, 0.3754, 0.5315]], "relaxed_in": "r²SCAN+U (U = 1 eV on Ce)", "starting_structure": "a guess, made by putting other elements into another crystal's structure, and relaxing or resizing it with learned potentials"}, "values": {"electron_mass_mₑ": 1.9, "electron_masses_by_direction_mₑ": {"along c": 0.99, "along b": 2.7, "along a": 4.4}, "electron_density_of_states_mass_mₑ": 4.6, "effective_density_of_conduction_states_at_300_K_per_cm3": 2.5e+20, "conduction_bottom_at": "Γ", "distance_to_the_next_conduction_band_of_its_spin_eV": 0.0, "hole_mass_mₑ": 46, "hole_masses_by_direction_mₑ": {"along a": 16, "along b": "over 50", "along c": "over 50"}, "hole_density_of_states_mass_mₑ": 22, "effective_density_of_valence_states_at_300_K_per_cm3": 2.5e+21, "valence_top_at": "Γ", "distance_to_the_next_valence_band_of_its_spin_eV": 2.52}, "ground_state": {"method": "r²SCAN+U", "program": "dft", "energy_above_hull_meV_per_atom": 0, "magnetic_order": "antiferromagnetic", "kind_of_order_is_decided_in_this_method": false}, "notes_on_the_results": {"notes": ["Holes, whose edge lies at Γ: 15.9 mₑ along a, 410 along b and 13000 along c, with a harmonic mean of 45.8. Their density-of-states mass, with all bands and valleys, is 21.5 mₑ. At the edge's own wavevector, the next band of its spin lies 2.79 eV lower. Among the states within 0.1 eV of the edge, that vertical distance falls to about 2.52 eV.", "The gap of these bands, 1.54 eV, is well under HSE06's, 3.14, so their edges may be other states than the real ones, or have other shapes.", "The conduction band may be cerium's 4f, which r²SCAN misplaces.", "The remaining notes are on the crystal's structure and ground state.", "The magnetic order is undecided, since the lowest states are too close to rank with confidence."], "on_the_method": {"known_error": "We have no test on magnets or on bands as narrow as its holes', whose masses depend strongly on the functional and the U, and whose real carriers often hop as small polarons."}}, "run_times": {"this_property": ["r²SCAN+U single point with band energies, 5 runs (22 atoms, 128 k-points, spin-polarised): from 2.0 min (bands at 59 k-points) to 17 min (bands at 320 k-points) on 16 vCPUs, summing to 42 min.", "BoltzTraP2, band interpolation and Boltzmann transport (22 atoms, 10 bands, 577 irreducible k-points): 6 s on 4 vCPUs (AMD EPYC).", "Together these used 11 vCPU-hours."]}}